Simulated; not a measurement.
{"formula": "SrRhGa4", "space_group": "Pmma", "property": "phonon-limited electrical resistivity", "method": {"name": "Harmonic phonons and their coupling to the electrons by linear response in r²SCAN, without spin–orbit coupling, and then the Boltzmann equation, whose result our own script scales to the converged plasma energy", "program": "dft", "known_error": "In our tests it gave 0.35 to 1.6 times the measured resistivities of 37 compounds, and typically 0.85 times."}, "notes": ["The mesh of phonons stands for a supercell 11 Å wide. The electrons' smearing of 0.4 eV, with which the phonons were calculated, can hide a weak charge-density wave. For the sums over the Fermi surface, the phonons and their coupling were interpolated onto a much denser mesh.", "The resistivity that is given without an axis is the inverse of the conductivity's mean over directions, the mean free path is a mean too, and the plasma energy a root mean square.", "The mean free path isn't scaled to the converged plasma energy, and its convergence with the mesh for the Fermi surface wasn't checked. With an eighth of the points on the mesh for the Fermi surface, the resistivity comes out within 1%, and the wire's differs by under 1%. The full mesh's density of states is within 3% of the converged one. The phonons' own mesh wasn't refined. At q = (0.5, 0, 0), q = (0.5, 0, 0.5), q = (0.5, 0.5, 0) and q = (0.5, 0.5, 0.5) in the reciprocal axes of the cell that is given, where a distortion would double the primitive cell, the phonons are merely interpolated, so an instability there could be missed.", "In our tests on 20 superconductors, λ in r²SCAN was typically 1.5 times the value inferred from experiment."], "values": {"resistivity_300K_microohm_cm": 33, "resistivity_by_axis_300K_microohm_cm": {"a": 35, "b": 24, "c": 46}, "resistivity_rise_300K_percent_per_K": 0.35, "resistivity_77K_microohm_cm": 6.3, "resistivity_of_8nm_wire_along_best_of_three_axes_300K_microohm_cm": 39, "current_weighted_mean_free_path_300K_nm": 7.2, "drude_lifetime_300K_fs": 9.3, "electronic_thermal_conductivity_by_wiedemann_franz_300K_W_per_m_K": 22, "plasma_energy_eV": 4.0, "plasma_energy_by_axis_eV": {"a": 4.0, "b": 4.6, "c": 3.4}, "root_mean_square_fermi_speed_1e6_m_per_s": 0.68, "states_of_both_spins_at_fermi_level_per_eV_per_atom": 0.26, "electron_phonon_coupling_lambda": 0.45, "transport_electron_phonon_coupling": 0.45, "phonon_energy_below_which_half_of_the_transport_coupling_lies_meV": 12, "phonon_energy_below_which_half_of_the_resistivity_at_77K_lies_meV": 10}, "structure": {"cell": {"a": 7.859, "b": 4.089, "c": 7.232}, "sites": [["Sr", "2e", 0.25, 0, 0.3871], ["Rh", "2e", 0.25, 0, 0.8183], ["Ga", "2a", 0, 0, 0], ["Ga", "2f", 0.25, 0.5, 0.0558], ["Ga", "4j", 0.0658, 0.5, 0.7077]], "relaxed_in": "r²SCAN", "starting_structure": "a calculated one from the Alexandria database"}, "ground_state": {"method": "r²SCAN", "program": "dft", "energy_above_hull_meV_per_atom": 41, "magnetic_order": "none"}, "notes_on_the_results": {"notes": ["In μΩ cm, the resistivity is 1207 times the transport coupling, λ_tr, over the square of the plasma energy in eV, times 0.98 for how fully 300 K excites the phonons, and times 1.00 for the rest: the current favours the states that scatter least, and the bands change within kT of the Fermi level. The rise with temperature and the value at 77 K are by Ziman's formula, which at 77 K lay 10 to 80% above the full Boltzmann equation in our tests.", "The wire is a square one along b, the best of three directions at right angles, whose walls scatter every electron diffusely. Wires in other directions may differ: in our two tests on cubic metals, they gave up to 7% more in NiAl, and about twice as much in ReO₃."]}, "run_times": {"this_property": ["r²SCAN single point, 2 runs (12 atoms): 11 s (54 k-points) and 29 s (360 k-points) on 4 vCPUs (Intel Xeon).", "r²SCAN relaxation, 2 runs (12 atoms): 12 s (168 k-points, 4 steps) and 18 s (360 k-points, 5 steps) on 16 vCPUs (Intel Xeon).", "r²SCAN DFPT electron–phonon coupling with its ground state, Boltzmann resistivity and Eliashberg equations (12 atoms, 216 k-points, 8-point q-mesh, 4,096-point fine k- and q-mesh): 1.8 h on 60 vCPUs (Intel Xeon).", "Together these used 110 vCPU-hours."]}}